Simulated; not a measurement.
{"formula": "ZnScCrS4", "space_group": "Imma", "property": "refractive index and optical absorption", "method": {"name": "r²SCAN by independent particles, moved to HSE06's gap, without excitons, local fields, phonons or spin–orbit coupling", "program": "dft", "known_error": "We have no test on magnets, and in our tests on 54 other crystals with direct gaps over 1.2 eV, it missed the refractive index measured below the gap by 3% on average."}, "notes": ["In a magnet one shift for all transitions is crude, and those within an ion's own shell, which colour many such crystals, are missing.", "HSE06 can open a false gap in a magnetic chalcogenide, pnictide or intermetallic compound of V, Cr, Fe, Co or Ni that is really a metal, or make a real gap far too wide: in one of our tests three times the measured one.", "The onsets share the error of HSE06's gap. In our tests on 44 magnetic insulators of 3d metals, HSE06 missed the measured gap, mostly an edge of absorption, by 0.7 eV on average, and was usually too wide.", "The remaining notes are on the crystal's structure and ground state.", "r²SCAN can choose the wrong magnetic order, or give one to a crystal that really has none."], "caution": "Some of these results are doubtful; see the notes after them.", "structure": {"cell": {"a": 7.238, "b": 7.263, "c": 10.244}, "sites": [["Zn", "4e", 0, 0.25, 0.6281], ["Sc", "4c", 0.25, 0.25, 0.25], ["Cr", "4a", 0, 0, 0], ["S", "8h", 0, 0.0058, 0.237], ["S", "8i", 0.2279, 0.25, 0.9999]], "relaxed_in": "r²SCAN", "starting_structure": "a calculated one from the Alexandria database"}, "values": {"refractive_index_at_long_wavelengths": 2.67, "electronic_permittivity": 7.1, "refractive_index_at_589_nm": 2.96, "refractive_index_at_589_nm_by_polarisation": {"along a": 2.95, "along b": 2.98, "along c": 2.94}, "birefringence_at_long_wavelengths": 0.034, "birefringence_at_589_nm": 0.042, "abbe_number": null, "onset_of_direct_absorption_at_1_per_μm_eV": 2.44, "onset_above_band_gap_eV": 0.41, "onset_of_direct_absorption_at_10_per_μm_eV": 2.81, "direct_absorption_at_589_nm_per_μm": 0.16, "efficiency_of_an_ideal_solar_cell_0.5_μm_thick_by_direct_absorption_percent": 13.9}, "ground_state": {"method": "r²SCAN", "program": "dft", "energy_above_hull_meV_per_atom": 30, "magnetic_order": "antiferromagnetic"}, "notes_on_the_results": {"notes": ["Every transition is moved up by 0.65 eV, which makes the least direct gap 2.03 eV, as in HSE06. That is also its band gap.", "The transition across r²SCAN's least direct gap is forbidden or nearly so: its Kane energy 2|p|²/m is under 0.01 eV. The first transition at that point whose mean Kane energy is 1 eV or more lies 1.15 eV higher.", "Direct absorption that is under 1 per μm, but can still matter in a thick piece, begins at the least direct gap of 2.03 eV.", "Some polarisation reaches 1 per μm at 2.35 eV, and at 2.67 eV all of them do, a spread of 0.33 eV. By axis, it is first reached at 2.67 eV along a, 2.35 eV along b and 2.42 eV along c.", "Up to 9 eV, the mean ε₂, smoothed, has peaks of 8.0 at 4.5 eV and 8.6 at 6.1 eV.", "Light of 589 nm lies above the direct gap, so the index there is the real part of a complex one, which we haven't tested and which can change fast with the wavelength. The mean index rises by 0.3161 from 656 to 486 nm, for an Abbe number of 6.2, which doesn't count, since the crystal absorbs at or near those wavelengths.", "Sunlight (AM1.5G) offers 14.0 mA/cm² above the band gap of 2.03 eV, of which a film 500 nm thick on a mirror, with no reflection at its front, absorbs 8.8. With only the radiative loss of a perfect absorber with that gap, a film's efficiency would be 13.9%.", "The remaining notes are on the crystal's structure and ground state.", "Without a U, the gap in r²SCAN of a compound with moments on an open d shell can be several times too narrow."]}, "run_times": {"this_property": ["HSE06 single point with band energies (28 atoms, 18 k-points, bands at 6 k-points, spin-polarised): 93 s on 16 vCPUs (AMD EPYC).", "r²SCAN single point with independent-particle optics, 2 runs (28 atoms, 72 k-points, spin-polarised): 66 s (1 k-point for the optics, 79 empty bands) and 22 min (145 empty bands) on 16 vCPUs (AMD EPYC).", "Together these used 6.6 vCPU-hours."]}}